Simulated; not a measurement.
{"formula": "TiPd12Sb3", "space_group": "P4/mmm", "property": "plasma frequency and Fermi velocity", "method": {"name": "r²SCAN", "program": "The DFT code and BoltzTraP2 26.3.1", "known_error": "In our tests on 28 metals, its plasma frequencies missed the measured ones by 13% in the median and were mostly too high, most of all in the magnets Fe and FeSn, at 1.7 and 2.6 times the measured."}, "notes": ["BoltzTraP2 interpolated the bands from 1309 irreducible k-points. The sums over the Fermi surface are at 300 K, without spin–orbit coupling. The plasma frequency is Drude's, unscreened. All electrons are taken to have one mean free path λ, which isn't calculated. Correlations that make electrons heavier are left out."], "structure": {"cell": {"a": 3.988, "c": 15.978}, "sites": [["Ti", "1a", 0, 0, 0], ["Pd", "1c", 0.5, 0.5, 0], ["Pd", "1d", 0.5, 0.5, 0.5], ["Pd", "2h", 0.5, 0.5, 0.2455], ["Pd", "4i", 0, 0.5, 0.1169], ["Pd", "4i", 0, 0.5, 0.3726], ["Sb", "1b", 0, 0, 0.5], ["Sb", "2g", 0, 0, 0.2464]], "relaxed_in": "r²SCAN", "starting_structure": "a calculated one from the Alexandria database"}, "values": {"plasma_frequency_eV": 3.0, "rms_fermi_velocity_1e5_m_per_s": 2.82, "resistivity_times_mean_free_path_1e-16_ohm_m2": 17.1, "lowest_plasma_frequency_eV": 2.36, "highest_plasma_frequency_eV": 3.28, "resistivity_times_mean_free_path_along_best_axis_1e-16_ohm_m2": 14.7, "resistivity_times_mean_free_path_along_worst_axis_1e-16_ohm_m2": 25.3}, "ground_state": {"method": "r²SCAN", "program": "dft", "energy_above_hull_meV_per_atom": 58, "magnetic_order": "none"}, "notes_on_the_results": {"notes": ["The plasma frequency is 3.28 eV in the ab plane and 2.36 along c, with a root mean square of 3.00. On their own k-mesh, these sums have 0.69 states per eV and atom at the Fermi level.", "The resistivity times λ is 14.7 × 10⁻¹⁶ Ω m² in the ab plane and 25.3 along c, with a harmonic mean of 17.1."]}, "run_times": {"this_property": ["r²SCAN single point with band energies, 11 runs (16 atoms, 196 k-points): from 10 s (bands at 40 k-points) to 69 s (bands at 320 k-points) on 16 vCPUs (Intel Xeon), summing to 8.7 min.", "BoltzTraP2, band interpolation and Boltzmann transport, 5 runs (16 atoms, 10 bands): from 3 s (40 irreducible k-points) to 16 s (1,309 irreducible k-points) on 4 vCPUs (AMD EPYC), summing to 31 s.", "Together these used 2.4 vCPU-hours."]}}